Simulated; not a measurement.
{"formula": "Ag3ZnF6", "space_group": "P2_1/c", "property": "phonon spectrum", "method": {"name": "harmonic phonons by finite displacements in r²SCAN", "program": "The DFT code for the forces and phonopy 4.13 for the interpolation, with our own scripts for the force constants and sums", "known_error": "In our tests of r²SCAN on magnetic insulators, mostly with a U, the highest optical frequency at Γ, without any longitudinal shift, was typically 1% from the measured one and at worst 35% (17 crystals), and the entropy, which lacks the spins' part, up to 22% too low (4)."}, "notes": ["The force constants are from frozen waves at 8 distinct wavevectors, on a superlattice that is at least 10 Å across.", "Its magnetic state has less symmetry than its space group, as has any distortion that comes with it, which can split modes, and where it makes two kinds of one named point, the softer is listed.", "The LO–TO splitting is from Born charges and ε∞ found by perturbation theory with PBEsol+U, on the crystal as relaxed in PBEsol+U, with a U of 5 eV on Ag, so the longitudinal modes and the highest frequency are less sure than the rest.", "The optical frequencies at Γ are without the shift of the longitudinal modes.", "The sums over the modes are given whether or not the crystal survives to each temperature, and leave out anharmonicity, thermal expansion and the spins' part.", "An instability between the calculated wavevectors could be missed, as could a weak one to a uniform strain.", "The Debye temperature is that of a Debye spectrum with the same mean frequency, and can lie far from the usual one, which rests on the sound waves.", "Wavevectors q are in the reciprocal axes of the conventional cell.", "The remaining notes are on the crystal's structure and ground state.", "r²SCAN can choose the wrong magnetic order, or give one to a crystal that really has none."], "caution": "Some of these results are doubtful; see the notes after them.", "values": {"has_imaginary_modes": null, "highest_frequency_cm-1": 471, "optical_frequencies_at_gamma_cm-1": [37, 50, 60, 62, 68, 69, 70, 75, 78, 82, 84, 90, 94, 98, 98, 100, 104, 112, 118, 124, 125, 136, 149, 149, 155, 157, 164, 171, 178, 185, 186, 195, 196, 197, 217, 218, 226, 243, 248, 248, 250, 258, 264, 267, 275, 282, 282, 289, 316, 398, 399, 399, 402, 417, 419, 432, 437], "highest_longitudinal_frequency_at_gamma_cm-1": 456, "frequencies_at_zone_boundary_cm-1": {"q = (1/2, 0, 0)": [13, 34, 39, 49, 49, 55, 58, 60, 62, 63, 65, 75, 96, 96, 98, 103, 114, 116, 120, 122, 127, 127, 128, 132, 136, 137, 145, 145, 147, 164, 169, 170, 172, 184, 189, 190, 214, 215, 222, 226, 228, 243, 245, 249, 252, 259, 267, 271, 313, 317, 328, 337, 371, 378, 379, 382, 409, 410, 461, 471], "q = (0, 0, 1/2)": [24, 24, 32, 32, 58, 58, 62, 62, 73, 73, 81, 81, 85, 85, 87, 87, 97, 97, 103, 103, 117, 117, 129, 129, 143, 143, 153, 153, 160, 160, 179, 179, 183, 183, 195, 195, 207, 207, 223, 223, 245, 245, 250, 250, 264, 264, 277, 277, 283, 283, 299, 299, 399, 399, 413, 413, 418, 418, 435, 435], "q = (0, 1/2, 1/2)": [35, 35, 43, 43, 54, 54, 57, 57, 62, 62, 67, 67, 95, 95, 103, 103, 113, 113, 120, 120, 125, 125, 135, 135, 144, 144, 149, 149, 154, 154, 176, 176, 180, 180, 195, 195, 213, 213, 219, 219, 240, 240, 244, 244, 253, 253, 256, 256, 318, 318, 339, 339, 372, 372, 382, 382, 411, 411, 463, 463], "q = (1/2, 0, 1/2)": [36, 36, 38, 38, 46, 46, 58, 58, 64, 64, 78, 78, 80, 80, 103, 103, 113, 113, 120, 120, 127, 127, 130, 130, 140, 140, 145, 145, 156, 156, 168, 168, 182, 182, 190, 190, 212, 212, 225, 225, 233, 233, 249, 249, 257, 257, 269, 269, 316, 316, 333, 333, 378, 378, 382, 382, 403, 403, 466, 466], "q = (0, 1/2, 0)": [37, 37, 44, 44, 52, 52, 55, 55, 64, 64, 73, 73, 77, 77, 110, 110, 112, 112, 118, 118, 125, 125, 132, 132, 143, 143, 149, 149, 158, 158, 177, 177, 184, 185, 194, 195, 211, 211, 221, 221, 236, 237, 241, 241, 256, 256, 258, 258, 321, 321, 339, 340, 376, 376, 383, 383, 405, 405, 463, 463], "q = (1/2, 1/2, 1/2)": [40, 40, 46, 46, 47, 47, 52, 52, 66, 66, 75, 75, 77, 77, 83, 83, 92, 92, 111, 111, 119, 119, 130, 130, 149, 149, 155, 155, 163, 163, 177, 177, 191, 191, 200, 200, 203, 203, 229, 229, 244, 244, 253, 253, 259, 259, 271, 271, 275, 275, 337, 337, 393, 393, 402, 402, 420, 420, 428, 428], "q = (1/2, 1/2, 0)": [40, 41, 44, 44, 50, 50, 56, 56, 62, 62, 66, 66, 83, 83, 87, 87, 102, 102, 111, 111, 117, 117, 126, 126, 148, 148, 156, 156, 164, 164, 175, 175, 191, 191, 197, 197, 206, 206, 226, 226, 246, 246, 253, 253, 256, 256, 272, 273, 276, 276, 331, 331, 398, 398, 402, 402, 420, 420, 428, 428]}, "dispersion_cm-1": {"(ζ, 0, 0)": {"ζ = 0": [0, 0, 0, 37, 50, 60, 63, 68, 69, 70, 75, 78, 82, 84, 90, 94, 98, 98, 101, 104, 113, 120, 124, 125, 136, 149, 151, 156, 157, 164, 171, 179, 186, 188, 195, 196, 211, 217, 218, 226, 245, 248, 248, 250, 259, 267, 275, 282, 282, 287, 289, 316, 399, 399, 402, 411, 419, 432, 437, 455], "ζ = 1/4*": [27, 30, 36, 45, 52, 54, 59, 61, 65, 70, 72, 79, 83, 89, 95, 96, 100, 106, 109, 112, 113, 116, 131, 131, 136, 146, 149, 150, 158, 160, 171, 178, 182, 188, 191, 202, 206, 222, 223, 232, 232, 234, 244, 249, 254, 263, 276, 277, 298, 310, 310, 314, 380, 387, 395, 401, 410, 417, 452, 466], "ζ = 1/2": [13, 34, 39, 49, 49, 55, 58, 60, 62, 63, 65, 75, 96, 96, 98, 103, 114, 116, 120, 122, 127, 127, 128, 132, 136, 137, 145, 145, 147, 164, 169, 170, 172, 184, 189, 190, 214, 215, 222, 226, 228, 243, 245, 249, 252, 259, 267, 271, 313, 317, 328, 337, 371, 378, 379, 382, 409, 410, 461, 471]}, "(0, ζ, 0)": {"ζ = 0": [0, 0, 0, 38, 50, 60, 62, 68, 69, 70, 75, 78, 82, 84, 90, 94, 98, 98, 100, 104, 113, 118, 124, 125, 137, 149, 150, 155, 157, 170, 171, 178, 185, 193, 195, 197, 200, 217, 218, 238, 243, 248, 248, 258, 264, 265, 267, 275, 282, 289, 289, 316, 398, 399, 402, 412, 417, 432, 437, 451], "ζ = 1/4*": [23, 29, 35, 47, 51, 55, 56, 63, 64, 67, 75, 77, 80, 82, 89, 97, 100, 104, 105, 111, 116, 120, 127, 132, 143, 143, 156, 156, 169, 170, 171, 180, 180, 184, 194, 196, 199, 215, 222, 233, 235, 245, 246, 251, 252, 252, 264, 275, 298, 311, 314, 320, 381, 397, 398, 400, 406, 416, 452, 461], "ζ = 1/2": [37, 37, 44, 44, 52, 52, 55, 55, 64, 64, 73, 73, 77, 77, 110, 110, 112, 112, 118, 118, 125, 125, 132, 132, 143, 143, 149, 149, 158, 158, 177, 177, 184, 185, 194, 195, 211, 211, 221, 221, 236, 237, 241, 241, 256, 256, 258, 258, 321, 321, 339, 340, 376, 376, 383, 383, 405, 405, 463, 463]}, "(0, 0, ζ)": {"ζ = 0": [0, 0, 0, 37, 50, 60, 64, 68, 69, 70, 75, 78, 84, 84, 90, 94, 98, 98, 100, 104, 113, 124, 125, 136, 145, 149, 153, 157, 157, 164, 171, 184, 186, 188, 195, 196, 197, 217, 218, 226, 248, 248, 248, 250, 259, 267, 275, 282, 282, 289, 290, 316, 399, 399, 402, 417, 419, 432, 437, 438], "ζ = 1/4*": [13, 17, 32, 33, 44, 60, 63, 68, 69, 74, 76, 82, 83, 85, 88, 94, 95, 98, 101, 103, 114, 121, 124, 138, 141, 148, 149, 157, 158, 163, 174, 183, 185, 186, 193, 196, 199, 215, 220, 226, 246, 247, 249, 250, 260, 266, 276, 278, 283, 286, 291, 312, 399, 399, 404, 418, 419, 429, 433, 437], "ζ = 1/2": [24, 24, 32, 32, 58, 58, 62, 62, 73, 73, 81, 81, 85, 85, 87, 87, 97, 97, 103, 103, 117, 117, 129, 129, 143, 143, 153, 153, 160, 160, 179, 179, 183, 183, 195, 195, 207, 207, 223, 223, 245, 245, 250, 250, 264, 264, 277, 277, 283, 283, 299, 299, 399, 399, 413, 413, 418, 418, 435, 435]}}, "density_of_states": {"bin_width_cm-1": 25, "percent_of_modes": [1, 7, 11, 8, 9, 8, 7, 8, 5, 8, 7, 3, 2, 2, 2, 4, 4, 1, 2]}, "mean_frequency_cm-1": 190, "mean_frequency_by_element_cm-1": {"Ag": 100, "Zn": 187, "F": 235}, "debye_temperature_of_the_mean_frequency_K": 364, "widest_gap_cm-1": 0, "zero_point_energy_meV_per_atom": 35.3, "vibrational_free_energy_meV_per_atom": {"50 K": 34, "100 K": 30, "200 K": 10, "298 K": -20, "600 K": -155, "1000 K": -392}, "vibrational_entropy_J_per_K_mol_atoms": {"50 K": 5.0, "100 K": 12.7, "200 K": 25.1, "298 K": 33.8, "600 K": 50.4, "1000 K": 63.0}, "isochoric_heat_capacity_J_per_K_mol_atoms": {"50 K": 7.7, "100 K": 14.7, "200 K": 20.8, "298 K": 22.8, "600 K": 24.4, "1000 K": 24.7}, "isochoric_specific_heat_at_298_K_J_per_g_K": 0.454, "mean_on_site_force_constant_N_per_m": {"Ag": 100, "Zn": 170, "F": 76}, "rms_displacement_along_one_axis_at_298_K_Å": null, "rms_displacement_along_one_axis_at_0_K_Å": null, "rms_displacement_by_axis_at_298_K_Å": null}, "structure": {"cell": {"a": 5.454, "b": 5.71, "c": 10.047, "beta": 119.99}, "sites": [["Ag", "2a", 0, 0, 0], ["Ag", "4e", 0.2711, 0.0609, 0.7555], ["Zn", "2d", 0.5, 0, 0.5], ["F", "4e", 0.1838, 0.035, 0.2884], ["F", "4e", 0.2596, 0.6974, 0.0635], ["F", "4e", 0.373, 0.203, 0.0629]], "relaxed_in": "r²SCAN", "starting_structure": "a calculated one from the Alexandria database"}, "ground_state": {"method": "r²SCAN", "program": "dft", "energy_above_hull_meV_per_atom": 15, "magnetic_order": "antiferromagnetic"}, "notes_on_the_results": {"notes": ["No mode is imaginary at the wavevectors that were calculated. Between them the interpolation dips to 16i cm⁻¹ in a few modes, which is probably its own error. Calculated directly at q = (1/6, 0, −1/3), where it gave 14i, the lowest mode is 19 cm⁻¹.", "The zone's boundary is listed only where a wave doubles the cell. The softest mode there has 70% of its kinetic energy on Ag and 30% on F. F moves furthest.", "The spectrum has no gap wider than 6 cm⁻¹.", "The displacements are unsettled and may be far off, and the sums at 50 to 200 K are less sure than the rest, since they rest on the longest waves, which the interpolation makes too soft.", "A mode at Γ or on the zone's boundary is too soft, beside the calculation's noise, to be sure of its frequency or that it's real.", "The forces are those of its calculated antiferromagnetic order at 0 K.", "The dispersion's lines are in the reciprocal axes of the conventional cell, and run from Γ up to the wave that doubles the primitive cell. A point with * is interpolated, which is least sure for the lowest branches, and can make a real mode imaginary. At ζ = 0 the longitudinal modes have their shift for that direction. Here the interpolation may well make the lowest modes too soft.", "The remaining notes are on the crystal's structure and ground state.", "Without a U, the gap in r²SCAN of a compound with moments on an open d shell can be several times too narrow."]}, "run_times": {"this_property": ["r²SCAN single point, 275 runs (spin-polarised): from 45 s (40 atoms, 96 k-points) to 4.3 min (80 atoms, 48 k-points) on 16 vCPUs, summing to 11 h.", "r²SCAN single point, 30 runs (240 atoms, 24 k-points, spin-polarised): 6.5 to 15 min each on 32 vCPUs, summing to 4.8 h.", "PBEsol+U single point, 3 runs (40 atoms, spin-polarised): from 17 s (24 k-points) to 54 s (84 k-points) on 16 vCPUs (AMD EPYC), summing to 89 s.", "PBEsol+U search for the lowest filling of the orbitals (40 atoms, 6 k-points, spin-polarised, light settings): 35 s on 4 vCPUs (AMD EPYC).", "PBEsol+U relaxation (40 atoms, 36 k-points, spin-polarised, 8 steps): 57 s on 16 vCPUs (AMD EPYC).", "PBEsol+U single point with band energies, 3 runs (40 atoms, 84 k-points, spin-polarised): from 85 s (bands at 27 k-points) to 2.0 min (bands at 47 k-points) on 16 vCPUs, summing to 5.0 min.", "PBEsol+U DFPT permittivity and Born charges with their ground state (40 atoms, 54 k-points, further k-points of its own for the field's response, spin-polarised): 3.1 min on 16 vCPUs (AMD EPYC).", "phonopy, phonon spectrum and thermal properties from given force constants (20 atoms): 6 s on 4 vCPUs (AMD EPYC).", "phonopy, phonon density of states from given force constants (20 atoms): 3 s on 4 vCPUs (AMD EPYC).", "phonopy, phonon dispersion from given force constants (20 atoms): 2 s on 4 vCPUs (AMD EPYC).", "Together these used 327 vCPU-hours."]}}